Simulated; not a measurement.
{"series": "Ta (in place of Ru) paired with another guest in Ru", "what_changes": "the other guest", "about": "These values are gathered from the members' own records, and the series may have further members that aren't given here. A pair of members is compared in the methods that have both. The methods disagree on it if two put it in opposite orders, each by more than any stated margin, and it's otherwise too close to tell if one is within that margin. Signs are counted likewise. A percentage is null where the mean size is within the margin. Agreement between methods doesn't show that they're right.", "quantities": [{"quantity": "the greatest binding energy among the forms calculated, positive where the two attract, in eV", "methods_and_checks": ["Plane-wave PAW DFT in VASP 6.6.1, at 0 K and with no zero-point energy, in one periodic supercell of the ideal crystal. The learned potential PET-MAD proposed starts, and r²SCAN relaxed them. PBEsol and RPBE are single points on those structures, scaled to each one's own volume, and might themselves prefer others. All three share r²SCAN's corrections for a denser k-mesh and for elastic images. Against five measured pairs of substitutional metals in Cu and Ag, r²SCAN's mean error is 0.03 eV (29%), and it missed our mark on their differences, so close members may be out of order. It binds six measured pairs with interstitial guests in Nb and Ta 8 to 80% too weakly, which met our mark for two interstitials, and missed it for an interstitial with a substitutional guest. Compounds haven't been checked. In three tests in Al and Cu, a larger cell moved r²SCAN's values by 0.001 to 0.08 eV (2 to 60%)."], "members": [{"member": "C (between the sites)", "note": "r²SCAN's are 2.12 Å apart. Its own record lists doubts.", "r²SCAN": 0.245, "PBEsol": 0.231, "RPBE": 0.218}, {"member": "N (between the sites)", "note": "r²SCAN's are 2.05 Å apart. Its own record lists doubts.", "r²SCAN": 0.586, "PBEsol": 0.565, "RPBE": 0.535}, {"member": "O (between the sites)", "note": "r²SCAN's are 1.94 Å apart. Its own record lists doubts.", "r²SCAN": 0.602, "PBEsol": 0.572, "RPBE": 0.56}], "agreement": {"margin": 0.02, "all methods": {"on_each_member's_sign": {"agree": 3, "disagree": 0}, "on_each_pair's_order": {"agree": 2, "disagree": 0, "too_close_to_tell": 1}}, "PBEsol against r²SCAN": {"on_each_member's_sign": {"agree": 3, "disagree": 0}, "on_each_pair's_order": {"agree": 2, "disagree": 0, "too_close_to_tell": 1}, "mean_difference": -0.0217, "mean_absolute_difference_as_percent_of_the_mean_size": 4.5, "mean_absolute_difference_in_changes_between_members_as_percent_of_their_mean_size": 4.5}, "RPBE against r²SCAN": {"on_each_member's_sign": {"agree": 3, "disagree": 0}, "on_each_pair's_order": {"agree": 2, "disagree": 0, "too_close_to_tell": 1}, "mean_difference": -0.04, "mean_absolute_difference_as_percent_of_the_mean_size": 8.4, "mean_absolute_difference_in_changes_between_members_as_percent_of_their_mean_size": 6.7}}}, {"quantity": "the binding energy of the closest form calculated (r²SCAN's lowest of any within 0.15 Å of the least distance), positive where the two attract, in eV", "methods_and_checks": ["Plane-wave PAW DFT in VASP 6.6.1, at 0 K and with no zero-point energy, in one periodic supercell of the ideal crystal. The learned potential PET-MAD proposed starts, and r²SCAN relaxed them. PBEsol and RPBE are single points on those structures, scaled to each one's own volume, and might themselves prefer others. All three share r²SCAN's corrections for a denser k-mesh and for elastic images. Against five measured pairs of substitutional metals in Cu and Ag, r²SCAN's mean error is 0.03 eV (29%), and it missed our mark on their differences, so close members may be out of order. It binds six measured pairs with interstitial guests in Nb and Ta 8 to 80% too weakly, which met our mark for two interstitials, and missed it for an interstitial with a substitutional guest. Compounds haven't been checked. In three tests in Al and Cu, a larger cell moved r²SCAN's values by 0.001 to 0.08 eV (2 to 60%)."], "members": [{"member": "C (between the sites)", "note": "r²SCAN's are 2.12 Å apart. Its own record lists doubts.", "r²SCAN": 0.245, "PBEsol": 0.231, "RPBE": 0.218}, {"member": "N (between the sites)", "note": "r²SCAN's are 2.05 Å apart. Its own record lists doubts.", "r²SCAN": 0.586, "PBEsol": 0.565, "RPBE": 0.535}, {"member": "O (between the sites)", "note": "r²SCAN's are 1.94 Å apart. Its own record lists doubts.", "r²SCAN": 0.602, "PBEsol": 0.572, "RPBE": 0.56}], "agreement": {"margin": 0.02, "all methods": {"on_each_member's_sign": {"agree": 3, "disagree": 0}, "on_each_pair's_order": {"agree": 2, "disagree": 0, "too_close_to_tell": 1}}, "PBEsol against r²SCAN": {"on_each_member's_sign": {"agree": 3, "disagree": 0}, "on_each_pair's_order": {"agree": 2, "disagree": 0, "too_close_to_tell": 1}, "mean_difference": -0.0217, "mean_absolute_difference_as_percent_of_the_mean_size": 4.5, "mean_absolute_difference_in_changes_between_members_as_percent_of_their_mean_size": 4.5}, "RPBE against r²SCAN": {"on_each_member's_sign": {"agree": 3, "disagree": 0}, "on_each_pair's_order": {"agree": 2, "disagree": 0, "too_close_to_tell": 1}, "mean_difference": -0.04, "mean_absolute_difference_as_percent_of_the_mean_size": 8.4, "mean_absolute_difference_in_changes_between_members_as_percent_of_their_mean_size": 6.7}}}]}